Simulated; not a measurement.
{"formula": "GaS2", "space_group": "P-1", "property": "surface energy and band edges", "of": {"face": "(1 1 -1)", "termination": "S, with Ga at 0.33 Å beneath it as cut"}, "method": {"name": "r²SCAN+rVV10 on a slab, with HSE06 for the band edges that are marked so", "program": "dft", "known_error": "In our tests on ten faces, ionisation energies were on average 0.4 eV off in HSE06 and 0.8 in r²SCAN, and up to 1.1 and 1.7 too low (MgO), and seven faces' affinities 0.3 and 0.4 eV off on average, and up to 0.9 and 1.2; the surface energy is untested."}, "notes": ["Layers, chains or molecules can stay where the learned potential left them, with forces under the limit, so the outer atoms' moves are unsure.", "The cut breaks 4.2 Ga–S (2.33 Å) bonds per nm², for the two new faces together.", "The slab is bare and stoichiometric. A learned potential (PET-OMat) chose its cut and starting positions, from which r²SCAN+rVV10 relaxed it, with its middle held. A reconstruction may have been missed.", "The remaining notes are on the crystal's structure and ground state.", "The gap in r²SCAN+rVV10 is typically 20 to 30% too narrow, by our tests."], "caution": "Some of these results are doubtful; see the notes after them.", "structure": {"cell": {"a": 3.68, "b": 5.008, "c": 7.489, "alpha": 101.25, "beta": 96.86, "gamma": 96.01}, "sites": [["Ga", "2i", 0.21, 0.4938, 0.3301], ["S", "2i", 0.1502, 0.6793, 0.0863], ["S", "2i", 0.3166, 0.775, 0.6267]], "relaxed_in": "r²SCAN+rVV10", "starting_structure": "a calculated one from the Alexandria database", "slab": {"atoms": 42, "thickness_A": 19.5, "surface_cell": {"a": 6.52, "b": 7.94, "gamma": 112.1}}}, "values": {"surface_energy_J_per_m2": 0.34, "ionisation_energy_eV": 6.21, "electron_affinity_eV": 4.81, "ionisation_energy_hse06_eV": 6.75, "electron_affinity_hse06_eV": 4.58, "gap_at_face_eV": 1.4, "tensile_surface_stress_averaged_over_directions_N_per_m": 0.4, "outer_atoms_move_out_from_slab_middle_A": {"S": 0.4}}, "ground_state": {"method": "r²SCAN+rVV10", "program": "dft", "energy_above_hull_meV_per_atom": 118, "magnetic_order": "none"}, "notes_on_the_results": {"notes": ["Relaxing moves S atoms by up to 1.4 Å, so the values are of a face that has rearranged, and may no longer end as it was cut."]}, "run_times": {"this_property": ["The learned potential PET-OMat, first guess at the structure, which DFT may not use (6 atoms): 9 s on 4 vCPUs (Intel Xeon).", "The learned potential PET-OMat, screening and relaxations of candidate slabs, 3 runs (at most 128 atoms): from 40 s (1 face) to 3.9 min (14 faces) on 16 vCPUs (AMD EPYC), summing to 5.3 min.", "r²SCAN+rVV10 relaxation in a fixed cell (18 atoms, 15 k-points, cell with vacuum, 6 steps): 25 s on 4 vCPUs (Intel Xeon 6975P-C).", "r²SCAN+rVV10 relaxation in a fixed cell, 5 runs (cell with vacuum): from 15 s (30 atoms, 15 k-points, 2 steps) to 36 s (30 atoms, 12 k-points, 10 steps) on 16 vCPUs (AMD EPYC), summing to 2.3 min.", "r²SCAN+rVV10 single point, 6 runs: from 6 s (6 atoms, 90 k-points) to 18 s (30 atoms, 4 k-points, cell with vacuum) on 4 vCPUs, summing to 62 s.", "r²SCAN+rVV10 single point, 6 runs (cell with vacuum): from 8 s (30 atoms, 6 k-points) to 17 s (42 atoms, 12 k-points) on 16 vCPUs (AMD EPYC), summing to 80 s.", "r²SCAN+rVV10 single point with band energies, 3 runs (cell with vacuum): from 28 s (30 atoms, 18 k-points, bands at 35 k-points) to 36 s (42 atoms, 12 k-points, bands at 20 k-points) on 16 vCPUs (AMD EPYC), summing to 99 s.", "r²SCAN+rVV10 single point with band energies, 2 runs (6 atoms, bands at 1 k-point): 6 s (72 k-points) and 9 s (144 k-points) on 4 vCPUs (AMD EPYC).", "HSE06 single point with band energies (6 atoms, 144 k-points, bands at 3 k-points): 13 s on 16 vCPUs (AMD EPYC).", "HSE06 single point, 3 runs (cell with vacuum): from 29 s (18 atoms, 8 k-points) to 43 s (30 atoms, 6 k-points) on 16 vCPUs (AMD EPYC), summing to 1.7 min.", "Together these used 3.5 vCPU-hours.", "These runs were for 3 cuts of its faces together."]}}